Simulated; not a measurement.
{"step": "SiH3N(CH3)2* → SiH2N(CH3)2* + H*", "face": "Mo(111)", "about": "Part of a network of reactions for the thermal atomic layer deposition of Mo on itself. The slab was cut from the crystal at rev-vdW-DF2's lattice (a = 3.149 Å), and is 9.7 Å thick, with its lowest 50% of atoms held. In rev-vdW-DF2 its surface energy is 8% above that of the lowest face that was tried, (110). In rev-vdW-DF2's tests of this slab with Cl, CO and an adatom, a finer k-mesh than the energies' moved an energy of adsorption by up to 0.03 eV (1.5%), a wider cell (where the site was the same) by 0.010 eV (0.6%), and more held layers by 0.06 eV (3.7%), where the percentages are of those energies' mean size.", "method": "Plane-wave PAW DFT in our DFT code. rev-vdW-DF2 made the structures and vibrations, from starts that learned potentials proposed, and r²SCAN+rVV10, optB88-vdW and RPBE are single points on those structures. optB88-vdW is close kin to rev-vdW-DF2, so their agreement shows little, and RPBE has no dispersion, so it binds large fragments too weakly. A star marks what is adsorbed. Each fragment is alone in its cell on a clean face, where a film that grows is crowded and rough. Energies are electronic, with no zero-point energy unless they say so. The slab is Mo84, with its lowest 42 atoms held, in a cell of 1.20 nm² by 27.5 Å, with a dipole correction. Its k-mesh is 2×2 shifted for structures and 3×3 shifted for energies, which are extrapolated from a Gaussian smearing of 0.2 eV. Each energy had a search for lower electronic states. rev-vdW-DF2's also tested for a magnet, and the other methods have spin only where it found one. Wavenumbers are with the slab held still, so by the reduced mass the stretch of a bond to one of its atoms is too low, by up to about half where that atom is much the lighter. Reactants and products are each at their lowest found, and apart, from runs that aren't among those timed here. For a metal complex that any cycle doses, a whole silane, H2, O2, O3 and N2O, that is only among the forms in which it lands from the gas. Free molecules and solids were relaxed in rev-vdW-DF2 too, in cells and meshes of their own, and each method has one cutoff for them and the slab. Atoms count as bonded within 1.22 times the sum of their covalent radii plus 0.1 Å, and hollows of different stacking aren't told apart.", "search": "The learned potential PET-MAD began 18 scans and 40 guesses with the bonds half made, and refined the lowest, which it also tried at 24 other places. Another learned potential climbed from 32 copies of the lowest tops. DFT tried 2 of the lowest paths, and a lower one may exist. Moves between sites and conformers are taken to be faster than the step. One calculator jumped between all these structures, which is the likely cause of any warning on its trajectory's energy.", "known_errors": ["Against 15 barriers of small molecules on Ru, Rh, Ir and NiAl, derived from measurements (three are those of functionals that match molecular beams, one of them RPBE), the mean absolute error was 0.41 eV (46% of the mean size) in rev-vdW-DF2, 0.50 (55%) in r²SCAN+rVV10, 0.35 (39%) in optB88-vdW and 0.16 (18%) in RPBE. On average rev-vdW-DF2 put the 7 from the gas 0.56 eV (77%) too low, the 5 splittings on the surface 0.29 eV (31%) too low and the 3 recombinations 0.28 eV (22%) too high. In rev-vdW-DF2, 29 differences between them of over 0.2 eV (0.87 on average) were 58% off, and 86% had the right sign. So rev-vdW-DF2 missed our pass mark (0.2 eV and 25%, with differences under 50% off and 85% right in sign). RPBE met it. Trends between faces are barely tested. No measured case had a halogen, a precursor or a large ligand, or was on Mo or a silicide.", "A random 162 steps were searched again on PET-MAD alone, about three times as hard and from another seed. In rev-vdW-DF2 its top was over 0.1 eV lower (about 14% of a typical barrier) in 24, and that much higher in 11. Only 10 of the lower ones were converged saddles that lead to the products, and those were at most 0.5 eV lower.", "As a test of the program alone, VASP made r²SCAN+rVV10 single points on the same structures for 1099 steps of smaller fragments without spin. Its barriers differed from our DFT code's by a mean 0.004 eV (0.6% of their mean size), and by at most 0.03."], "outcome": "The top is a saddle that was converged on DFT's forces, with a negative curvature along its mode. DFT relaxations from its two sides gave the structures before and after it. Those could stop at 0.05 eV/Å, so either may be a shelf and no true minimum.", "top_above_the_reactants_eV": {"rev-vdW-DF2": 0.02, "r²SCAN+rVV10": 0.03, "optB88-vdW": 0.02, "RPBE": 0.02, "range": "0.01 eV, of values near zero (0.01 eV without RPBE)"}, "top_above_the_free_molecule_eV": {"rev-vdW-DF2": -2.26, "r²SCAN+rVV10": -2.54, "optB88-vdW": -2.22, "RPBE": -1.15, "range": "1.39 eV, 68% of their mean size (0.32 eV without RPBE)", "signs": "agree"}, "reaction_energy_eV": {"rev-vdW-DF2": -1.57, "r²SCAN+rVV10": -1.81, "optB88-vdW": -1.4, "RPBE": -1.52, "range": "0.41 eV, 26% of their mean size (0.41 eV without RPBE)", "signs": "agree"}, "rates": {"about": "By transition-state theory, at kT/h over the highest in free energy of the top and the two sides, with no tunnelling, diffusion or count of equivalent paths. Where two fragments meet, a constant is per site, and is to be multiplied by both coverages. The adsorbate's atoms vibrate harmonically on a rigid slab, with imaginary modes and those under 50 cm⁻¹ raised to that, which understates the entropy of what is loosely bound.", "°C": [200, 300, 400], "forward": {"rev-vdW-DF2_zero_point_change_to_the_top_eV": -0.03, "rev-vdW-DF2_prefactor_over_the_top_at_300_°C_per_s": "6.9e+12", "log10_rate_constant_per_s": {"rev-vdW-DF2": [12.9, 12.9, 12.9], "r²SCAN+rVV10": [12.8, 12.8, 12.9], "optB88-vdW": [12.9, 12.9, 12.9], "RPBE": [12.9, 12.9, 12.9], "range": [0.1, 0.1, 0.0], "range_without_RPBE": [0.1, 0.1, 0.0]}}, "backward": {"rev-vdW-DF2_zero_point_change_to_the_top_eV": -0.02, "rev-vdW-DF2_prefactor_over_the_top_at_300_°C_per_s": "2.1e+13", "log10_rate_constant_per_s": {"rev-vdW-DF2": [-3.5, -0.5, 1.6], "r²SCAN+rVV10": [-6.2, -2.7, -0.3], "optB88-vdW": [-1.7, 1.0, 2.9], "RPBE": [-3.0, -0.1, 2.0], "range": [4.5, 3.7, 3.2], "range_without_RPBE": [4.5, 3.7, 3.2]}}, "from_the_gas": {"about": "Of an ideal gas that is trapped at every collision, and then either leaves or takes this step, on 15 sites a nm².", "collisions_per_site_and_s_at_10_Pa": [9300.0, 8500.0, 7800.0], "log10_chance_per_collision": {"rev-vdW-DF2": [0.0, 0.0, 0.0], "r²SCAN+rVV10": [0.0, 0.0, 0.0], "optB88-vdW": [0.0, 0.0, 0.0], "RPBE": [0.0, 0.0, 0.0], "range": [0.0, 0.0, 0.0], "range_without_RPBE": [0.0, 0.0, 0.0]}}}, "in_rev-vdW-DF2": {"apart": {"SiH3N(CH3)2*": "N to 1 Mo; Si to 3 Mo; H to 1 Mo (×2)", "SiH2N(CH3)2*": "N to 1 Mo; Si to 7 Mo; H to 1 Mo (×2)", "H*": "H to 2 Mo"}, "along_the_path": {"before": {"eV_against_the_top_on_the_structures_mesh": -0.02, "parting_Si10–H13_Å": 1.79, "bonded": "N to 1 Mo; Si to 3 Mo; H to 1 Mo (×2)"}, "top": {"eV_against_the_top_on_the_structures_mesh": 0.0, "parting_Si10–H13_Å": 2.13, "bonded": "N to 1 Mo; Si to 3 Mo; H to 1 Mo (×2)"}, "after": {"eV_against_the_top_on_the_structures_mesh": -0.78, "parting_Si10–H13_Å": 4.05, "bonded": "N to 1 Mo; Si to 3 Mo; H to 1 Mo; H to 2 Mo"}}, "at_the_top": {"bonds_to_the_slab_Å": {"N5–Mo(s)": [2.31], "Si10–Mo(s)": [2.49, 2.87, 2.91], "H11–Mo(s)": [1.93], "H13–Mo(s)": [1.81]}, "own_bonds_Å": {"C1–N5": 1.48, "N5–C6": 1.49, "N5–Si10": 1.85, "Si10–H11": 1.69, "Si10–H12": 1.5}, "bader_charge_e": -0.7, "bader_charges_e": {"C1": 0.28, "N5": -1.35, "C6": 0.28, "Si10": 1.65}, "work_function_eV": {"clean": 4.27, "with_it": 3.94}, "d_band_centre_of_the_bonded_atoms_when_clean_eV": -0.12, "largest_move_of_a_slab_atom_Å": 0.12, "wavenumbers_cm-1": "324i 71 86 116 141 148 228 245 288 315 350 408 443 547 604 678 801 886 1007 1076 1098 1140 1172 1204 1305 1384 1407 1417 1430 1435 1448 1539 2062 2892 2897 2961 2965 3012 3022", "structure_Å": "C1 0.00 0.00 2.92; H2 -0.93 -0.01 2.33; H3 -0.20 0.46 3.90; H4 0.33 -1.04 3.08; N5 1.05 0.76 2.19; C6 2.30 0.72 2.99; H7 2.62 -0.32 3.14; H8 2.15 1.19 3.98; H9 3.10 1.26 2.46; Si10 0.53 2.46 1.68; H11 -1.13 2.21 1.81; H12 0.52 3.30 2.93; H13 2.54 3.14 1.60; Mo(s) 1.44 -0.19 0.12; Mo(s) 0.62 2.23 -0.80; Mo(s) -1.90 2.69 0.10; Mo(s) 2.28 4.09 0.09"}}, "doubts": ["Some of these results are doubtful; see the notes after them."], "notes_on_the_results": {"doubts": ["On PET-MAD the molecule broke as it landed in 63 of 112 tries, so it probably also has a faster way to split than this one."]}, "run_times": ["a search for a fragment's poses with the learned potential PET-MAD (97 atoms): 2,046 s on 16 vCPUs (Intel Xeon).", "a search for a step's saddles with the learned potential PET-MAD (97 atoms): 954 s on 16 vCPUs (Intel Xeon).", "rev-vdW-DF2 search for a saddle and its ends in our DFT code, with the learned potential PET-MAD choosing the steps (97 atoms): 603 s on 16 vCPUs (AMD EPYC).", "rev-vdW-DF2 relaxation of a slab in our DFT code (84 atoms): 71 s on 16 vCPUs (Intel Xeon).", "rev-vdW-DF2 single point on a slab in our DFT code, with a search for lower electronic states, 3 runs (84 to 97 atoms): 73 to 1,032 s each on 16 vCPUs (AMD EPYC, Intel Xeon).", "r²SCAN+rVV10 single point on a slab in our DFT code, with a search for lower electronic states, 2 runs (84 to 97 atoms): 220 to 304 s each on 16 vCPUs (AMD EPYC).", "optB88-vdW single point on a slab in our DFT code, with a search for lower electronic states, 2 runs (84 to 97 atoms): 70 to 93 s each on 16 vCPUs (AMD EPYC).", "RPBE single point on a slab in our DFT code, with a search for lower electronic states, 2 runs (84 to 97 atoms): 80 to 154 s each on 16 vCPUs (AMD EPYC, Intel Xeon).", "searches for saddles and their ends with a learned potential, and not DFT (97 atoms): 40 s on one shared H100.", "rev-vdW-DF2 force constants of an adsorbate by finite differences in our DFT code, 3 runs (97 atoms): 625 to 2,226 s each on 16 vCPUs (Intel Xeon)."]}